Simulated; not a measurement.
{"formula": "Pb7Br2F12", "space_group": "P-6", "property": "Bader charges", "method": {"name": "r²SCAN, with Bader's analysis of the density", "program": "our DFT code", "known_error": "In our tests on over 100 crystals, our DFT code's and VASP's mean charges of an element differed by 0.01 e in the median, and by about 0.3 e at most, in perchlorates, where our DFT code's match a calculation with all the electrons."}, "notes": ["Sites are numbered by element in the order of the structure's list, and are given only where an element's atoms differ by 0.05 e or more.", "A Bader charge is not an oxidation state: in a salt it's usually smaller, and in an alloy it also counts how the atoms share the space.", "Our own script averages the atoms' charges, and gives any maximum of the density on a bond between two like atoms of a non-metal or metalloid to those atoms.", "The values leave out spin–orbit coupling.", "The remaining notes are on the crystal's structure and ground state.", "Without spin–orbit coupling, the gap in r²SCAN of a halide of Tl or Pb is typically about 10% too narrow.", "With spin–orbit coupling a gap in r²SCAN is usually too narrow, so it needn't be nearer the real one than the gap without."], "values": {"mean_charges_e": {"Pb": 1.57, "Br": -0.66, "F": -0.8}, "charges_of_unlike_sites_e": {"Pb1": 1.61, "Pb2": 1.54, "Pb3": 1.57}, "mean_basin_volumes_Å3": {"Pb": 20.5, "Br": 31.6, "F": 13.8}}, "structure": {"cell": {"a": 10.349, "c": 4.011}, "sites": [["Pb", "1a", 0, 0, 0], ["Pb", "3j", 0.4099, 0.0993, 0], ["Pb", "3k", 0.1062, 0.7133, 0.5], ["Br", "1c", "1/3", "2/3", 0], ["Br", "1f", "2/3", "1/3", 0.5], ["F", "3j", 0.1165, 0.276, 0], ["F", "3j", 0.4337, 0.3852, 0], ["F", "3k", 0.0402, 0.4247, 0.5], ["F", "3k", 0.2049, 0.1267, 0.5]], "relaxed_in": "r²SCAN", "starting_structure": "a measured one from the Crystallography Open Database"}, "ground_state": {"method": "r²SCAN", "program": "our DFT code", "energy_above_hull_meV_per_atom": 0, "magnetic_order": "none"}, "run_times": {"this_property": ["Our DFT code, r²SCAN single point with Bader charges (21 atoms, 144 k-points): 35 s on 4 vCPUs (AMD EPYC)."]}}